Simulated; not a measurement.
{"formula": "EuNi4B", "space_group": "P6/mmm", "property": "electric field gradients and quadrupole couplings", "method": {"name": "r²SCAN", "program": "our DFT code", "known_error": "In our tests on 74 crystals, none a known magnet or with a U, 83 quadrupole couplings lay typically 10% from the measured ones, but small ones can be far off, and in four salts with nearly degenerate d orbitals Fe's Mössbauer splittings were mostly 1.6 to 3 times too large."}, "notes": ["The gradients are for atoms at rest. Vzz is the tensor's principal value of largest size. A coupling is the size of eQVzz/h, for the isotope's tabulated quadrupole moment Q (Stone, IAEA, INDC(NDS)-0833, 2021). A site's number counts its element's sites in the structure's order.", "Spin–orbit coupling is left out, which can move the gradients at and beside Eu. In our tests it moved some heavy elements' by next to nothing, and Bi's in Bi₂Se₃ by over half.", "We haven't compared a gradient at Eu with measurement, so the known error doesn't cover it.", "The gradients are those of the magnetic state, whose order, uneven filling of the orbitals or slight distortion can give a site a gradient or an asymmetry that the structure's symmetry forbids. Where it makes a site's atoms differ, the largest is given. An NQR line leaves out the hyperfine field of that order, which would split it.", "The remaining notes are on the crystal's structure and ground state.", "r²SCAN puts Eu's filled 4f levels too high, which narrows the gap of a compound of divalent Eu or closes it, and its volume can be 5% too small. It also binds trivalent Eu too weakly, by about 0.6 eV for each Eu atom beyond its usual error, in our test against measurement.", "r²SCAN can choose the wrong magnetic order in a metal."], "caution": "Some of these results are doubtful; see the notes after them.", "values": {"sites": {"Eu1": {"Vzz_1e21_V_per_m2": 6.99, "asymmetry": 0.0, "isotope": "151Eu", "quadrupole_coupling_size_MHz": 153, "highest_NQR_line_MHz": 45.8}, "Eu2": {"Vzz_1e21_V_per_m2": 21.2, "asymmetry": 0.0, "isotope": "151Eu", "quadrupole_coupling_size_MHz": 464, "highest_NQR_line_MHz": 139}, "Ni1": {"Vzz_1e21_V_per_m2": -2.91, "asymmetry": 0.0, "isotope": "61Ni", "quadrupole_coupling_size_MHz": 11.4, "highest_NQR_line_MHz": 5.71}, "Ni2": {"Vzz_1e21_V_per_m2": -2.89, "asymmetry": 0.19, "isotope": "61Ni", "quadrupole_coupling_size_MHz": 11.3, "highest_NQR_line_MHz": 5.69}, "B": {"Vzz_1e21_V_per_m2": -0.46, "asymmetry": 0.0, "Vzz_axis": "along c", "isotope": "11B", "quadrupole_coupling_size_MHz": 0.447, "highest_NQR_line_MHz": 0.224}}}, "structure": {"cell": {"a": 5.041, "c": 6.825}, "sites": [["Eu", "1a", 0, 0, 0], ["Eu", "1b", 0, 0, 0.5], ["Ni", "2c", "1/3", "2/3", 0], ["Ni", "6i", 0.5, 0, 0.2945], ["B", "2d", "1/3", "2/3", 0.5]], "relaxed_in": "r²SCAN", "starting_structure": "a calculated one from the Materials Project"}, "ground_state": {"method": "r²SCAN", "program": "our DFT code", "energy_above_hull_meV_per_atom": 0, "magnetic_order": "ferromagnetic"}, "notes_on_the_results": {"notes": ["By Löwdin's projections, B's p orbital along the axis of Vzz holds 0.99 electrons, and the two across it 0.88 each on average. These counts move charge from anions to cations, so they compare only between sites with like neighbours, and to about 0.03 electron. In our tests an imbalance of under 0.2 electron followed the gradient poorly.", "The gradient at Ni1 and Ni2 is less sure than the known error says. In our repeats of gradients over 0.3 × 10²¹ V/m² that passed our other checks, our DFT code's and VASP's sizes differed by over a quarter at 17 of 48 sites of Ni and 12 of 44 of Ir, against 4% of all others.", "At Eu1, Eu2, Ni1 and Ni2, a coarser mesh of k-points may change the gradient by up to a quarter, or by 0.04 × 10²¹ V/m² where it is small.", "The remaining notes are on the crystal's structure and ground state.", "One structure of this formula that might lie lower, EuNi₄B (structure by analogy, space group Imma, with 36 atoms in its primitive cell), went uncalculated, so the energy above the hull may be too low."]}, "run_times": {"this_property": ["Our DFT code, r²SCAN single point with electric field gradients, 2 runs (12 atoms, spin-polarised): 51 s (800 k-points) and 93 s (1,690 k-points) on 16 vCPUs (AMD EPYC).", "Our DFT code, r²SCAN single point (12 atoms, 800 k-points, spin-polarised): 46 s on 16 vCPUs (AMD EPYC).", "Together these used 51 vCPU-minutes."]}}